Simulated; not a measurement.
{"formula": "Ag2Zn2Ga", "space_group": "P4/mbm", "property": "relaxed structure and formation energy", "method": {"name": "r²SCAN", "program": "dft", "known_error": "On alloys and other crystals with few anions or none in our tests, it missed measured formation enthalpies by 0.05 eV per atom and volumes by 1.5% on average. Its competing phases and elements may have used any of our builds. Put on one zero, their energies agreed within 0.13 meV per atom in nine of ten, but about one magnetic run in fifty ended in another state."}, "notes": ["A learned potential took the relaxation's first steps, and DFT finished it. No distortion of lower symmetry was looked for, except any that an order of spins or orbitals brings, so the crystal may be unstable against one.", "The hull is built from a list of measured and predicted phases of these elements, in the same method. Most of those were relaxed by a learned potential and then loosely by DFT, which in a few left the potential's cell as it was.", "In our tests the cohesive energies of 22 transition metals missed by 0.4 eV per atom on average, and a compound carries its elements' errors in proportion.", "The states at the Fermi level are averaged over about 0.1 eV.", "The formation energy is relative to fcc Ag, hcp Zn and α-Ga.", "Our list of phases has no other structure of this formula, so none was compared."], "values": {"formation_energy_eV_per_atom": 0.079, "energy_above_hull_meV_per_atom": 119, "cohesive_energy_eV_per_atom": 2.23, "band_gap_eV": 0.0, "states_at_fermi_level_per_eV_per_atom": 0.25, "unenhanced_sommerfeld_coefficient_mJ_per_K2_per_mol_of_atoms": 0.58, "density_g_per_cm3": 8.11, "volume_Å3_per_atom": 17.04, "magnetic_order": "none", "dimensions_of_bonding": 3, "is_polar": false, "nearest_neighbours_Å": {"Ag–Zn": 2.62, "Ga–Ga": 2.78}, "neighbours": {"Ag": "6 Zn (2 at 2.62 and 4 at 2.74 Å), 3 Ag (2 at 2.78 and 1 at 2.83 Å) and 2 Ga at 3.08 Å", "Zn": "6 Ag (2 at 2.62 and 4 at 2.74 Å), 2 Zn at 2.78 Å and 4 Ga at 3.22 Å", "Ga": "2 Ga at 2.78 Å (180° apart), 4 Ag at 3.08 Å and 8 Zn at 3.22 Å"}, "lowest_mixture_of_other_formulas": [{"formula": "Ag6Zn7", "space_group": "R-3m", "share_of_atoms": 0.709, "formation_energy_eV_per_atom": -0.052, "structure_is_from": "Alexandria"}, {"formula": "Ga", "share_of_atoms": 0.182}, {"formula": "Ag4ZnGa", "space_group": "Pnma", "share_of_atoms": 0.109, "formation_energy_eV_per_atom": -0.036, "structure_is_from": "Alexandria"}], "energy_above_that_mixture_meV_per_atom": 119}, "structure": {"cell": {"a": 7.832, "c": 2.779}, "sites": [["Ag", "4g", 0.1278, 0.6278, 0], ["Zn", "4h", 0.3288, 0.8288, 0.5], ["Ga", "2a", 0, 0, 0]], "relaxed_in": "r²SCAN", "before_relaxation": {"source": "a calculated one from the Alexandria database", "space_group": "P4/mbm", "cell": {"a": 7.94, "c": 2.818}, "sites": [["Ag", "4g", 0.1288, 0.6288, 0], ["Zn", "4h", 0.3301, 0.8301, 0.5], ["Ga", "2a", 0, 0, 0]]}}, "notes_on_the_results": {"notes": ["No lower state came from starting with parallel spins."]}, "run_times": {"relaxation_and_ground_state": ["The learned potential PET-MAD, first guess at the structure, which DFT may not use (10 atoms): 15 s on 4 vCPUs (AMD EPYC).", "r²SCAN single point, 5 runs (10 atoms): from 14 s (224 k-points, light settings) to 32 s (500 k-points) on 4 vCPUs (Intel Xeon), summing to 1.7 min.", "r²SCAN relaxation (10 atoms, 224 k-points, 6 steps): 29 s on 4 vCPUs (Intel Xeon).", "r²SCAN relaxation (10 atoms, 500 k-points, 4 steps): 16 s on 16 vCPUs (Intel Xeon).", "r²SCAN single point with band energies (10 atoms, 252 k-points, bands at 148 k-points): 5 s on 16 vCPUs (AMD EPYC).", "Together these used 15 vCPU-minutes."]}}